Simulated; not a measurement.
{"formula": "C10H8Cl2Fe", "space_group": "C2/c", "property": "spin–orbit splittings at the band edges", "method": {"name": "r²SCAN with spin–orbit coupling", "program": "dft", "known_error": "In our tests on 11 semiconductors with no atom heavier than tellurium, r²SCAN's split-off energies were typically 5% under the measured ones (in Carrier and Wei, arXiv:cond-mat/0403409), while its gaps are usually too narrow, and its spin splittings have had only one test against measurement (Sakano et al., arXiv:1205.3005)."}, "notes": ["The bands, and so the gap, were made self-consistent with spin–orbit coupling, with no atom moved.", "The crystal has an inversion, which with time reversal keeps every level twofold, so no band's spins are split.", "Coordinates of k are in the reciprocal axes of the conventional cell.", "The remaining notes are on the crystal's structure and ground state.", "In a crystal of molecules, the gap in r²SCAN+rVV10 was typically 35 to 45% narrower than by G₀W₀ in our tests."], "values": {"r²SCAN_gap_without_the_coupling_eV": 3.05, "r²SCAN_gap_with_the_coupling_eV": 3.02, "valence_top_at": "near k = (0.9, 0.02, 0.08)", "conduction_bottom_at": "Γ", "valence_spin_splitting_meV": 0, "valence_spin_splitting_coefficient_α_eV_Å": 0, "conduction_spin_splitting_meV": 0, "conduction_spin_splitting_coefficient_α_eV_Å": 0}, "structure": {"cell": {"a": 13.301, "b": 7.305, "c": 9.571, "beta": 110.13}, "sites": [["Fe", "4e", 0, 0.2061, 0.25], ["C", "8f", 0.0926, 0.2542, 0.4652], ["C", "8f", 0.1033, 0.0688, 0.4254], ["C", "8f", 0.1243, 0.3665, 0.3658], ["C", "8f", 0.1409, 0.0688, 0.3024], ["C", "8f", 0.1536, 0.254, 0.2644], ["H", "8f", 0.0654, 0.3029, 0.5527], ["H", "8f", 0.0838, 0.0506, 0.9775], ["H", "8f", 0.1544, 0.0504, 0.7445], ["H", "8f", 0.1788, 0.3018, 0.175], ["Cl", "8f", 0.1329, 0.3979, 0.8734]], "relaxed_in": "r²SCAN+rVV10", "starting_structure": "a measured one from the Crystallography Open Database"}, "ground_state": {"method": "r²SCAN+rVV10", "program": "dft", "energy_above_hull_meV_per_atom": 284, "magnetic_order": "none"}, "notes_on_the_results": {"notes": ["Without the coupling, the valence edge at the zone-boundary point k = (1, 0, 0) has three levels within 13 meV. With it, the second pair of levels there lies 25 meV lower than the first, and the third 91 meV lower. The closest fit to one threefold level has a split-off energy of 78 meV. That doesn't count as a value, since without the coupling another level lies only 50 meV beyond them, and may be among those pairs.", "Without the coupling, the conduction edge isn't a threefold level that lies clear of the other bands, so it gets no split-off energy."]}, "run_times": {"this_property": ["r²SCAN single point, 2 runs (42 atoms): 7 s (30 k-points) and 13 s (100 k-points) on 16 vCPUs (AMD EPYC).", "r²SCAN single point with band energies, 2 runs (42 atoms, 30 k-points): 9 s (bands at 14 k-points) and 16 s (bands at 75 k-points) on 16 vCPUs (AMD EPYC).", "r²SCAN+SOC single point with band energies (42 atoms, 30 k-points, with a search for the band edges over many further k-points): 26 s on 16 vCPUs (AMD EPYC).", "Together these used 19 vCPU-minutes."]}}